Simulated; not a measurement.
{"fragment": "Ir(CH2CHCHCH2)Cp", "formula": "IrC9H11", "abbreviations": {"Cp": "cyclopentadienyl, C5H5"}, "face": "Ir(111)", "about": "Part of a network of reactions for the thermal atomic layer deposition of Ir on itself. The slab was cut from the crystal at rev-vdW-DF2's lattice (a = 3.859 Å), and is 11.1 Å thick, with its lowest 67% of atoms held. In rev-vdW-DF2's tests of this slab with Cl, CO and an adatom, a finer k-mesh than the energies' moved an energy of adsorption by up to 0.02 eV (1.0%), a wider cell (where the site was the same) by 0.05 eV (2.3%), and more held layers by 0.06 eV (2.9%), where the percentages are of those energies' mean size.", "method": "Plane-wave PAW DFT. rev-vdW-DF2 made the structures and vibrations, from starts that learned potentials proposed, and r²SCAN+rVV10, optB88-vdW and RPBE are single points on those structures. optB88-vdW is close kin to rev-vdW-DF2, so their agreement shows little, and RPBE has no dispersion, so it binds large fragments too weakly. A star marks what is adsorbed. Each fragment is alone in its cell on a clean face, where a film that grows is crowded and rough. Energies are electronic, with no zero-point energy unless they say so. The slab is Ir150, with its lowest 100 atoms held, in a cell of 1.61 nm² by 30 Å, with a dipole correction. Its k-mesh is 2×2 shifted for structures and 3×3 shifted for energies, which are extrapolated from a Gaussian smearing of 0.2 eV. Each energy had a search for lower electronic states. rev-vdW-DF2's also tested for a magnet, and the other methods have spin only where it found one. Free molecules and solids were relaxed in rev-vdW-DF2 too, in cells and meshes of their own, and each method has one cutoff for them and the slab. Atoms count as bonded within 1.22 times the sum of their covalent radii plus 0.1 Å, and hollows of different stacking aren't told apart. Wavenumbers are with the slab held still, so by the reduced mass the stretch of a bond to one of its atoms is too low, by up to about half where that atom is much the lighter.", "search": "The learned potential PET-MAD relaxed 112 starts, which were made by bringing the free molecule down onto the face, so a form that lies behind a barrier isn't among them. It then tried 96 changes to the lowest. Another learned potential relaxed 144 more starts. DFT relaxed 4 of the proposed structures. Its metal stayed off the slab. ", "known_errors": ["Against 9 binding energies of H, O and small molecules on Ru, Rh and Ir, derived from measurements, the mean absolute error was 0.33 eV (29% of the mean size) in rev-vdW-DF2, 0.49 (43%) in r²SCAN+rVV10, 0.33 (29%) in optB88-vdW and 0.29 (25%) in RPBE. In rev-vdW-DF2, all of them were too strong. RPBE's error is mostly that of NH₃ and two alkanes, which it binds too weakly or not at all. In rev-vdW-DF2, 7 differences between them of over 0.2 eV (0.61 on average) were 25% off, and 100% had the right sign. So rev-vdW-DF2 missed our pass mark (0.2 eV and 25%, with differences under 50% off and 85% right in sign). Trends between faces are barely tested. No measured case had a halogen, a precursor or a large ligand, or was on Mo or a compound.", "In all 26 whole reactions that were checked against tabulated enthalpies (of metal halides, carbonyls and RuO₄), all four methods put the way from the gaseous precursor to the film too far uphill, by a mean 1.6 to 1.9 eV a molecule (47% to 57% of the mean size). Their spread doesn't show this error, and how it's shared among the steps is unknown.", "A random 75 early fragments were searched again, about three times as hard and from another seed. In rev-vdW-DF2 that found a state over 0.1 eV lower (3% of a mean formation energy) in 6 of them, by at most 0.8 eV. The larger ones among them had had about 50 to 65 starts on PET-MAD, where later ones have 112."], "adsorption_energy_eV": {"reaction": "Ir(CH2CHCHCH2)Cp(g) → Ir(CH2CHCHCH2)(Cp)*", "rev-vdW-DF2": -1.01, "r²SCAN+rVV10": -1.34, "optB88-vdW": -1.06, "RPBE": 0.33, "range": "1.67 eV, 179% of their mean size (0.33 eV without RPBE)", "signs": "differ, but only by RPBE's"}, "formation_energy_eV": {"reaction": "Ir(solid) + 9 CH4(g) → Ir(CH2CHCHCH2)(Cp)* + 12.5 H2(g)", "rev-vdW-DF2": 10.39, "r²SCAN+rVV10": 11.31, "optB88-vdW": 10.33, "RPBE": 12.55, "range": "2.22 eV, 20% of their mean size (0.98 eV without RPBE)", "signs": "agree"}, "desorption": {"about": "Whole, by detailed balance with an ideal gas, assuming that every collision sticks with no barrier, on 15 sites a nm². It may react sooner. The adsorbate's atoms vibrate harmonically on a rigid slab, with imaginary modes and those under 50 cm⁻¹ raised to that, which understates the entropy of what is loosely bound.", "°C": [200, 300, 400], "rev-vdW-DF2_zero_point_change_on_adsorbing_eV": -0.04, "free_energy_of_adsorption_at_10_Pa_eV": {"rev-vdW-DF2": [0.35, 0.64, 0.92], "r²SCAN+rVV10": [0.03, 0.31, 0.6], "optB88-vdW": [0.3, 0.59, 0.87]}, "log10_rate_constant_per_s": {"rev-vdW-DF2": [7.4, 9.2, 10.5], "r²SCAN+rVV10": [3.9, 6.4, 8.0], "optB88-vdW": [6.8, 8.8, 10.1], "range": [3.5, 2.8, 2.5]}, "unbound_at_this_structure_or_too_weakly_bound_for_a_rate_in": ["RPBE"]}, "in_rev-vdW-DF2": {"bonded": "C to 1 Ir", "bonds_to_the_slab_Å": {"C9–Ir(s)": [2.08]}, "own_bonds_Å": {"Ir1–C2": 2.15, "Ir1–C5": 2.14, "C2–C5": 1.44, "Ir1–C7": 2.15, "C5–C7": 1.43, "Ir1–C9": 2.39, "C7–C9": 1.47, "Ir1–H11": 1.79, "C9–H11": 1.28, "Ir1–C12": 2.2, "Ir1–C14": 2.15, "C12–C14": 1.44, "Ir1–C16": 2.21, "C14–C16": 1.45, "Ir1–C18": 2.28, "C16–C18": 1.43, "Ir1–C20": 2.23, "C12–C20": 1.44, "C18–C20": 1.43}, "bader_charge_e": 0.42, "bader_charges_e": {"Ir1": 0.59, "C2": -0.1, "C5": -0.08, "C7": -0.09, "C9": -0.15, "C12": -0.09, "C14": -0.1, "C16": -0.08, "C18": -0.08, "C20": -0.09}, "work_function_eV": {"clean": 5.75, "with_it": 4.04}, "d_band_centre_of_the_bonded_atoms_when_clean_eV": -2.13, "largest_move_of_a_slab_atom_Å": 0.16, "wavenumbers_cm-1": "22 34 40 58 65 121 137 202 222 315 347 363 373 421 447 473 552 568 583 588 715 800 811 813 820 826 859 866 900 909 926 948 960 983 984 994 1023 1040 1044 1099 1106 1156 1165 1237 1325 1328 1337 1379 1388 1403 1446 1454 1705 2929 3028 3038 3076 3076 3105 3106 3138 3151 3167", "poses_and_their_eV_above_it_on_the_structures_mesh": [["C to 1 Ir", 0.0], ["C to 1 Ir", 0.07], ["C to 1 Ir (×3)", 0.22]], "structure_Å": "Ir1 0.00 0.00 3.99; C2 0.65 -1.80 4.96; H3 1.50 -2.25 4.44; H4 0.77 -1.77 6.05; C5 -0.69 -1.97 4.46; H6 -1.56 -2.09 5.11; C7 -0.88 -1.72 3.06; H8 -1.89 -1.69 2.63; C9 0.32 -1.58 2.22; H10 1.11 -2.28 2.53; H11 0.96 -0.53 2.58; C12 0.94 1.81 4.84; H13 1.98 1.86 5.13; C14 -0.17 1.37 5.65; H15 -0.11 1.03 6.68; C16 -1.38 1.49 4.86; H17 -2.38 1.24 5.19; C18 -1.02 1.99 3.57; H19 -1.69 2.18 2.73; C20 0.40 2.15 3.55; H21 0.98 2.46 2.68; Ir(s) 0.27 -1.39 0.16"}, "run_times": ["a search for a fragment's poses with the learned potential PET-MAD (171 atoms): 1,483 s on 16 vCPUs (Intel Xeon).", "relaxations with a learned potential, and not DFT (171 atoms): 26 s on one shared H100.", "rev-vdW-DF2 relaxation of a slab, 5 runs (150 to 171 atoms): 177 to 4,526 s each on 16 vCPUs (AMD EPYC, Intel Xeon).", "a run of the DFT code that needed more memory, 2 runs (150 to 171 atoms): 260 to 550 s each on 16 vCPUs (AMD EPYC, Intel Xeon).", "rev-vdW-DF2 single point on a slab, with a search for lower electronic states, 2 runs (150 to 171 atoms): 851 to 962 s each on 32 vCPUs (AMD EPYC).", "r²SCAN+rVV10 single point on a slab, with a search for lower electronic states, 2 runs (150 to 171 atoms): 475 to 640 s each on 16 vCPUs (AMD EPYC).", "optB88-vdW single point on a slab, with a search for lower electronic states, 2 runs (150 to 171 atoms): 189 to 343 s each on 16 vCPUs (AMD EPYC, Intel Xeon).", "RPBE single point on a slab, with a search for lower electronic states, 2 runs (150 to 171 atoms): 123 to 357 s each on 16 vCPUs (AMD EPYC, Intel Xeon).", "rev-vdW-DF2 single point on a slab, with a search for lower electronic states (150 atoms): 111 s on 16 vCPUs (AMD EPYC).", "rev-vdW-DF2 force constants of an adsorbate by finite differences in the DFT code, 4 runs (171 atoms): 1,557 to 2,663 s each on 16 vCPUs (AMD EPYC)."]}